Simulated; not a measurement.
{"formula": "KMgAsTe3", "space_group": "P2_1/m", "property": "electric field gradients and quadrupole couplings", "method": {"name": "r²SCAN+rVV10", "program": "dft", "known_error": "In our tests on 74 crystals, 83 quadrupole couplings of various elements lay typically 10% from the measured ones, and within 25% four times in five, though small ones can be far off."}, "notes": ["The gradients are for atoms at rest. Vzz is the tensor's principal value of largest size. A coupling is the size of eQVzz/h, for the isotope's tabulated quadrupole moment Q (Stone, IAEA, INDC(NDS)-0833, 2021). A site's number counts its element's sites in the structure's order.", "Spin–orbit coupling is left out, which can move the gradients at and beside Te. In our tests it moved some heavy elements' by next to nothing, and Bi's in Bi₂Se₃ by over half.", "The remaining notes are on the crystal's structure and ground state.", "Without spin–orbit coupling, a narrow gap in r²SCAN+rVV10 of a compound of Sb, Te, Hg or Tl can be too wide as well as too narrow."], "caution": "Some of these results are doubtful; see the notes after them.", "structure": {"cell": {"a": 9.231, "b": 4.341, "c": 10.432, "beta": 108}, "sites": [["K", "2e", 0.2176, 0.25, 0.254], ["Mg", "2e", 0.0919, 0.25, 0.6179], ["As", "2e", 0.6711, 0.25, 0.1139], ["Te", "2e", 0.1189, 0.25, 0.8913], ["Te", "2e", 0.5353, 0.25, 0.8517], ["Te", "2e", 0.7753, 0.25, 0.4686]], "relaxed_in": "r²SCAN+rVV10", "starting_structure": "a calculated one from the Alexandria database"}, "values": {"sites": {"K": {"Vzz_1e21_V_per_m2": -0.7, "asymmetry": 0.73, "isotope": "39K", "quadrupole_coupling_size_MHz": 1.03, "highest_NQR_line_MHz": 0.558}, "Mg": {"Vzz_1e21_V_per_m2": -0.43, "asymmetry": 0.9, "isotope": "25Mg", "quadrupole_coupling_size_MHz": 2.08, "highest_NQR_line_MHz": 0.559}, "As": {"Vzz_1e21_V_per_m2": -7.64, "asymmetry": 0.36, "Vzz_axis": "towards a neighbouring Te", "isotope": "75As", "quadrupole_coupling_size_MHz": 57.4, "highest_NQR_line_MHz": 29.3}, "Te1": {"Vzz_1e21_V_per_m2": -25.9, "asymmetry": 0.69}, "Te2": {"Vzz_1e21_V_per_m2": 35.3, "asymmetry": 0.22}, "Te3": {"Vzz_1e21_V_per_m2": -3.68, "asymmetry": 0.88}}}, "ground_state": {"method": "r²SCAN+rVV10", "program": "dft", "energy_above_hull_meV_per_atom": 43, "magnetic_order": "none"}, "notes_on_the_results": {"notes": ["By Löwdin's projections, As's p orbital along the axis of Vzz holds 1.01 electrons, and the two across it 0.97 each on average. These counts move charge from anions to cations, so they compare only between sites with like neighbours, and to about 0.03 electron. In our tests an imbalance of under 0.2 electron followed the gradient poorly.", "Where the asymmetry is near 1, Vzz's sign and axis say little."]}, "run_times": {"this_property": ["r²SCAN+rVV10 single point with electric field gradients (12 atoms, 100 k-points): 13 s on 16 vCPUs (Intel Xeon).", "r²SCAN+rVV10 single point (12 atoms, 100 k-points): 18 s on 16 vCPUs (Intel Xeon).", "Together these used 8.3 vCPU-minutes."]}}